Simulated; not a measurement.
{"formula": "TbSF", "space_group": "P4/nmm", "property": "infrared spectrum", "method": {"name": "r²SCAN, from the harmonic vibrations at Γ and the Born charges", "program": "our DFT code", "known_error": "In our tests of r²SCAN on 200 measured infrared and Raman lines of 41 crystals, half of the frequencies were within 1.6% and nine in ten within 7%, soft ones worst, but no intensity was compared with a measurement; none of those tests used our PAW files with 4f in the core."}, "notes": ["By symmetry, the optical modes are 2A1g + B1g + 3Eg, seen in Raman spectra alone; and 2A2u + 2Eu, seen in infrared spectra alone.", "Only a few kinds of bond are examined in naming a mode's motion, so it may also stretch others.", "The lines are at their harmonic, transverse frequencies. Stability away from Γ wasn't calculated. Intensities are areas, averaged over directions and for a mole of the formula as it's written. A relative one has the largest as 100, and is null where symmetry forbids the line. Brackets give the direction of the field that is absorbed. Only the main shares of the kinetic energy are given.", "The remaining notes are on the crystal's structure and ground state.", "Tb is calculated as trivalent, with its 4f electrons held in the core, so their moment and levels are left out. Its PAW file is pslibrary's, regenerated with an added f projector that was set by agreement with VASP.", "Tb's filled 4f level can really lie above the anions' bands, and narrow the gap greatly.", "The gap in r²SCAN is typically 20 to 30% too narrow, by our tests."], "structure": {"origin_choice": 2, "cell": {"a": 3.791, "c": 6.813}, "sites": [["Tb", "2c", 0.25, 0.25, 0.2265], ["S", "2c", 0.25, 0.25, 0.6459], ["F", "2a", 0.75, 0.25, 0]], "relaxed_in": "r²SCAN", "starting_structure": "a measured one from the Crystallography Open Database"}, "values": {"infrared_active_lines": 4, "strongest_line_cm-1": 202, "its_intensity_km_per_mol": 592, "total_intensity_km_per_mol": 1243, "highest_polar_longitudinal_frequency_cm-1": 425, "lines": [{"frequency_cm-1": 89, "symmetry": "Eg", "relative_intensity": null, "raman_active": true, "kinetic_energy": "Tb 96%"}, {"frequency_cm-1": 161, "symmetry": "A1g", "relative_intensity": null, "raman_active": true, "kinetic_energy": "Tb 99%"}, {"frequency_cm-1": 199, "symmetry": "A2u (∥ c)", "relative_intensity": 57, "raman_active": false, "kinetic_energy": "S 53%, Tb 24%, F 23%"}, {"frequency_cm-1": 202, "symmetry": "Eu (⊥ c)", "relative_intensity": 100, "raman_active": false, "kinetic_energy": "F 71%, Tb 19%", "motion": "stretches Tb–F"}, {"frequency_cm-1": 220, "symmetry": "Eu (⊥ c)", "relative_intensity": 38, "raman_active": false, "kinetic_energy": "S 75%, F 20%"}, {"frequency_cm-1": 264, "symmetry": "Eg", "relative_intensity": null, "raman_active": true, "kinetic_energy": "S 93%"}, {"frequency_cm-1": 278, "symmetry": "B1g", "relative_intensity": null, "raman_active": true, "kinetic_energy": "F 100%", "motion": "stretches Tb–F"}, {"frequency_cm-1": 287, "symmetry": "A1g", "relative_intensity": null, "raman_active": true, "kinetic_energy": "S 99%"}, {"frequency_cm-1": 330, "symmetry": "Eg", "relative_intensity": null, "raman_active": true, "kinetic_energy": "F 97%", "motion": "stretches Tb–F"}, {"frequency_cm-1": 370, "symmetry": "A2u (∥ c)", "relative_intensity": 15, "raman_active": false, "kinetic_energy": "F 68%, S 32%", "motion": "stretches Tb–F"}]}, "ground_state": {"method": "r²SCAN", "program": "our DFT code", "energy_above_hull_meV_per_atom": 0, "magnetic_order_without_4f_moments": "none"}, "notes_on_the_results": {"notes": ["The Born charges, as means over directions and each element's atoms, are 3.93 for Tb, −2.26 for S and −1.67 for F. A line's dipole needn't follow from the mean Born charges, since their principal values run from −2.67 to −1.45 for S and from −2.31 to −1.36 for F."]}, "run_times": {"this_property": ["Our DFT code, r²SCAN DFPT Γ-point phonons, permittivity and Born charges with their ground state (6 atoms, 150 k-points, 600-point k-mesh for the field's response in a reduced basis, 1,568-point k-mesh for the sum of the electric susceptibility): 98 s on 4 vCPUs (AMD EPYC)."]}}